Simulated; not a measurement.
{"formula": "In2Se2S", "space_group": "I4_1md", "property": "orbital make-up of the electronic states", "method": {"name": "r²SCAN+rVV10, with Löwdin's projections of the states", "program": "our DFT code", "known_error": "In our tests on 61 crystals, our DFT code and VASP agreed within 0.05 eV on a centre and 1 point on a share nine times in ten, but another choice of orbitals often changes a share by 10 to 60% of itself, and typically moves a centre by 0.1 eV, or by 0.3 for an early metal's d and 0.7 for a metal's p."}, "notes": ["Our DFT code projects the states on free atoms' orbitals, made orthogonal by Löwdin's method, and our own script averages over energy, so counts and shares are approximate.", "A shell's centre is the mean energy of the middle 80% of its filled states, over all its element's atoms, and its marks are the means around their 10% and 90% points. Its count includes its share of the bonds, so a formally empty shell has one too.", "Energies are from the valence-band top, and states are counted down to −17 eV. A shell may have gaps between its marks, so its centre is a mean and needn't be a level. Weight in a distant band can pull a mark far out, and the centre too.", "The shares of the highest filled and the lowest empty state are means over any states that are degenerate with them. Those within 0.3 eV can differ, since a flatter band nearby can outweigh that state.", "The rest of the states lies in shells that aren't named, such as most elements' outer s, or in no orbital, as between the atoms.", "These states are calculated without spin–orbit coupling, which would split In 5p and Se 4p.", "The remaining notes are on the crystal's structure and ground state.", "The gap in r²SCAN+rVV10 is typically 20 to 30% too narrow, by our tests."], "structure": {"cell": {"a": 7.421, "c": 11.953}, "sites": [["In", "8b", 0, 0.2388, 0], ["Se", "8b", 0, 0.24, 0.2171], ["S", "4a", 0, 0, 0.6297]], "relaxed_in": "r²SCAN+rVV10", "starting_structure": "a calculated one from the Alexandria database"}, "values": {"filled_shells": {"In 5s": {"electrons_per_atom": 1.0, "centre_eV": -5.69, "lower_mark_eV": -12.4, "upper_mark_eV": -3.7}, "In 5p": {"electrons_per_atom": 1.5, "centre_eV": null, "lower_mark_eV": null, "upper_mark_eV": -1.3}, "Se 4p": {"electrons_per_atom": 4.5, "centre_eV": -2.12, "lower_mark_eV": -4.9, "upper_mark_eV": -0.6}, "S 3p": {"electrons_per_atom": 4.7, "centre_eV": -1.69, "lower_mark_eV": -4.3, "upper_mark_eV": -0.5}}, "shares_within_0.3_eV_of_the_valence_band_top_percent": {"Se 4p": 73, "S 3p": 21, "In 5p": 2, "the rest": 3}, "shares_within_0.3_eV_of_the_conduction_band_bottom_percent": {"In 5s": 45, "Se 4p": 25, "S 3p": 13, "In 5p": 2, "the rest": 14}, "shares_of_the_highest_filled_state_percent": {"Se 4p": 76, "S 3p": 21, "In 5p": 1, "the rest": 3}, "shares_of_the_lowest_empty_state_percent": {"In 5s": 48, "Se 4p": 24, "S 3p": 12, "the rest": 15}}, "ground_state": {"method": "r²SCAN+rVV10", "program": "our DFT code", "energy_above_hull_meV_per_atom": 86, "magnetic_order": "none"}, "notes_on_the_results": {"notes": ["Part of In 5p lies far down, among the s bands, which pull its lower mark down to −12.4 eV, and can pull its centre too, which comes out at −4.96 eV, so neither is given as a value."]}, "run_times": {"this_property": ["Our DFT code, r²SCAN+rVV10 single point with density of states (10 atoms, 5×5×5 k-mesh, 10×10×10 k-mesh for the density of states): 25 s on 16 vCPUs (AMD EPYC)."]}}